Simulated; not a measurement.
{"formula": "UPuCl6", "space_group": "R-3", "property": "refractive index and optical absorption", "method": {"name": "r²SCAN+U by independent particles, moved to HSE06's gap, without excitons, local fields, phonons or spin–orbit coupling", "program": "dft", "known_error": "We have no test on magnets, and in our tests on 54 other crystals with direct gaps over 1.2 eV, it missed the refractive index measured below the gap by 3% on average."}, "notes": ["Spin–orbit coupling, which is left out, splits a partly filled f shell, and may change the gap and this spectrum markedly.", "The onsets share the error of HSE06's gap. We have no test on such magnets, and in our tests on four magnetic dioxides of actinides HSE06 missed the measured gap by 0.3 eV on average.", "Coordinates of k are in the reciprocal axes of the conventional cell.", "The remaining notes are on the crystal's structure and ground state.", "A partly filled 5f shell has several states in r²SCAN, and a calculation can end in one that is up to 0.1 eV per atom above the lowest, with another gap and another ranking of the magnetic orders.", "The ground state's moments on uranium and plutonium are the spins alone, without the orbital moments that spin–orbit coupling brings. The real moments on uranium and plutonium, and their order, may be quite different, or they may vanish.", "r²SCAN puts the filled 5f levels of plutonium too high and the empty ones too low, so the real gap may be much wider than r²SCAN's, as it was by 1.5 to 2 eV in our tests of three dioxides.", "r²SCAN+U can choose the wrong magnetic order, or give one to a crystal that really has none."], "caution": "Some of these results are doubtful; see the notes after them.", "structure": {"cell": {"a": 6.707, "c": 19.327}, "sites": [["U", "3a", 0, 0, 0], ["Pu", "3b", 0, 0, 0.5], ["Cl", "18f", -0.0039, 0.3313, 0.7499]], "relaxed_in": "r²SCAN+U (U = 1 eV on uranium)", "starting_structure": "a calculated one from the Alexandria database"}, "values": {"refractive_index_at_long_wavelengths": 1.89, "electronic_permittivity": 3.58, "refractive_index_at_589_nm": 1.53, "refractive_index_at_589_nm_by_polarisation": {"across c": 1.57, "along c": 1.47}, "birefringence_at_long_wavelengths": 0.078, "birefringence_at_589_nm": 0.229, "abbe_number": null, "onset_of_direct_absorption_at_1_per_μm_eV": 1.7, "onset_above_band_gap_eV": 0.03, "onset_of_direct_absorption_at_10_per_μm_eV": 1.75, "direct_absorption_at_589_nm_per_μm": 0, "efficiency_of_an_ideal_solar_cell_0.5_μm_thick_by_direct_absorption_percent": 10.3}, "ground_state": {"method": "r²SCAN+U", "program": "dft", "energy_above_hull_meV_per_atom": 72, "magnetic_order": "ferromagnetic"}, "notes_on_the_results": {"notes": ["Every transition is moved up by 1.18 eV, which makes the least direct gap 1.70 eV, as in HSE06. The band gap in HSE06 is 1.66 eV, and without phonons nothing is absorbed between the two.", "The transition across r²SCAN+U's least direct gap, at the zone-boundary point k = (0.5, 0, 0.5), is weak: its Kane energy 2|p|²/m is 0.05 eV, as a mean over polarisations (0.03 across c and 0.08 along c). That is summed over the 2 transitions within about 0.03 eV of the lowest. No transition at that point up to 3.0 eV higher has a mean Kane energy of 1 eV. But absorption is strong just above that gap, so the transition across the least direct gap doesn't describe the edge.", "The polarisations' onsets lie close together: their spread, from where one reaches 1 per μm to where all do, is 0.02 eV.", "Up to 9 eV, the mean ε₂, smoothed by 0.1 eV, has peaks of 3.6 at 1.8 eV, 1.0 at 4.2 eV, 1.2 at 5.0 eV and 4.1 at 8.3 eV.", "The mean index rises by 0.9375 from 656 to 486 nm, for an Abbe number of 0.6, which doesn't count, since the crystal absorbs at or near those wavelengths.", "Sunlight (AM1.5G) offers 23.6 mA/cm² above the band gap of 1.66 eV, of which a film 500 nm thick on a mirror, with no reflection at its front, absorbs 8.4. With only the radiative loss of a perfect absorber with that gap, a film's efficiency would be 10.3%. That is as uncertain as the absorption near the edge.", "The shift exceeds the gap that it corrects, so the strength of the absorption near the edge is uncertain. Where that absorption is strong, the index is uncertain too, even at long wavelengths. In a magnet one shift for all transitions is crude, and those within an ion's own shell, which colour many such crystals, are missing. Its magnetic order, with its orbitals, has less symmetry than the given structure, and so adds to any difference between polarisations. Domains, or warmth, would average that part out. With uranium and Pu, spin–orbit coupling could lower the edge by anything from almost nothing to about 1.2 eV, and no value from this spectrum is corrected for that. If p, d or f levels of uranium and Pu form a band edge, spin–orbit coupling mixes them, which can brighten a weak or forbidden transition, though not one that parity forbids. r²SCAN+U misplaces the f levels of uranium and Pu, so the transitions from or to them are unreliable.", "The order of its spins splits polarisations that the given structure makes alike, so the spread of the onsets is unsure, and the birefringence may owe something to that order.", "The remaining notes are on the crystal's structure and ground state.", "In its magnetic order, a distortion strains the crystal by up to 0.5% and shifts atoms by up to 0.01 Å, which is averaged out in the structure that is given."]}, "run_times": {"this_property": ["HSE06 single point with band energies, 2 runs (8 atoms, 3×3×3 k-mesh, bands at 7 k-points, spin-polarised): 2.9 to 7.2 min each on 16 vCPUs (Intel Xeon).", "PBEsol+U single point, 2 runs (8 atoms, 12 k-points, spin-polarised): 6 to 60 s each on 4 vCPUs (AMD EPYC).", "PBEsol+U search for the lowest filling of the orbitals (8 atoms, 12 k-points, spin-polarised, light settings): 37 s on 4 vCPUs (AMD EPYC).", "r²SCAN+U single point with independent-particle optics, 2 runs (8 atoms, 240 k-points, spin-polarised): 3.6 min (1 k-point for the optics, 38 empty bands) and 13 min (69 empty bands, k·p interpolation between the k-points) on 16 vCPUs (Intel Xeon).", "r²SCAN+U single point with independent-particle optics, with its SCF unconverged (8 atoms, 240 k-points, 1 k-point for the optics, 38 empty bands, spin-polarised): 3.5 min on 16 vCPUs (Intel Xeon).", "Together these used 8.2 vCPU-hours."]}}